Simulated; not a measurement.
{"formula": "LiSbS2", "space_group": "C2/c", "property": "infrared spectrum", "method": {"name": "r²SCAN, from the harmonic vibrations at Γ and the Born charges", "program": "dft", "known_error": "In our tests of r²SCAN on 200 measured infrared and Raman lines of 41 crystals, half of the frequencies were within 1.6% and nine in ten within 7%, soft ones worst, but no intensity was compared with a measurement."}, "notes": ["By symmetry, the optical modes are 5Ag + 7Bg, seen in Raman spectra alone; and 4Au + 5Bu, seen in infrared spectra alone.", "Only a few kinds of bond are examined in naming a mode's motion, so it may also stretch others.", "The lines are at their harmonic, transverse frequencies. Stability away from Γ wasn't calculated. Intensities are areas, averaged over directions and for a mole of the formula as it's written. A relative one has the largest as 100, and is null where symmetry forbids the line. Brackets give the direction of the field that is absorbed. Only the main shares of the kinetic energy are given.", "The values leave out spin–orbit coupling.", "The remaining notes are on the crystal's structure and ground state.", "A real form can lie above another if it is made at high pressure or temperature. DFT can also misrank two forms, as r²SCAN puts rutile above anatase, and hcp Co above bcc."], "caution": "Some of these results are doubtful; see the notes after them.", "values": {"infrared_active_lines": 9, "strongest_line_cm-1": 56, "its_intensity_km_per_mol": 632, "total_intensity_km_per_mol": 2808, "highest_polar_longitudinal_frequency_cm-1": 337, "lines": [{"frequency_cm-1": 56, "symmetry": "Bu (⊥ b)", "relative_intensity": 100, "raman_active": false, "kinetic_energy": "S 72%, Sb 18%"}, {"frequency_cm-1": 59, "symmetry": "Bg", "relative_intensity": null, "raman_active": true, "kinetic_energy": "Sb 82%"}, {"frequency_cm-1": 78, "symmetry": "Bu (⊥ b)", "relative_intensity": 86, "raman_active": false, "kinetic_energy": "S 43%, Li 42%, Sb 15%", "motion": "stretches Sb–S"}, {"frequency_cm-1": 79, "symmetry": "Ag", "relative_intensity": null, "raman_active": true, "kinetic_energy": "Sb 68%, S 32%"}, {"frequency_cm-1": 95, "symmetry": "Bg", "relative_intensity": null, "raman_active": true, "kinetic_energy": "Li 39%, S 37%, Sb 24%"}, {"frequency_cm-1": 104, "symmetry": "Bg", "relative_intensity": null, "raman_active": true, "kinetic_energy": "Sb 60%, S 37%"}, {"frequency_cm-1": 115, "symmetry": "Au (∥ b)", "relative_intensity": 41, "raman_active": false, "kinetic_energy": "Li 83%, S 17%"}, {"frequency_cm-1": 127, "symmetry": "Ag", "relative_intensity": null, "raman_active": true, "kinetic_energy": "Li 82%, S 16%"}, {"frequency_cm-1": 147, "symmetry": "Bg", "relative_intensity": null, "raman_active": true, "kinetic_energy": "Li 59%, S 37%"}, {"frequency_cm-1": 149, "symmetry": "Bu (⊥ b)", "relative_intensity": 48, "raman_active": false, "kinetic_energy": "Li 50%, S 38%"}, {"frequency_cm-1": 156, "symmetry": "Ag", "relative_intensity": null, "raman_active": true, "kinetic_energy": "S 68%, Li 18%"}, {"frequency_cm-1": 163, "symmetry": "Au (∥ b)", "relative_intensity": 0, "raman_active": false, "kinetic_energy": "S 69%, Sb 17%"}, {"frequency_cm-1": 197, "symmetry": "Bg", "relative_intensity": null, "raman_active": true, "kinetic_energy": "S 88%", "motion": "stretches Sb–S"}, {"frequency_cm-1": 206, "symmetry": "Au (∥ b)", "relative_intensity": 6, "raman_active": false, "kinetic_energy": "S 97%", "motion": "stretches Sb–S"}, {"frequency_cm-1": 209, "symmetry": "Bu (⊥ b)", "relative_intensity": 47, "raman_active": false, "kinetic_energy": "Li 88%"}, {"frequency_cm-1": 223, "symmetry": "Bg", "relative_intensity": null, "raman_active": true, "kinetic_energy": "Li 90%"}, {"frequency_cm-1": 224, "symmetry": "Ag", "relative_intensity": null, "raman_active": true, "kinetic_energy": "S 98%", "motion": "stretches Sb–S"}, {"frequency_cm-1": 266, "symmetry": "Bg", "relative_intensity": null, "raman_active": true, "kinetic_energy": "S 80%, Sb 16%", "motion": "stretches Sb–S"}, {"frequency_cm-1": 267, "symmetry": "Bu (⊥ b)", "relative_intensity": 73, "raman_active": false, "kinetic_energy": "S 75%, Sb 22%", "motion": "stretches Sb–S"}, {"frequency_cm-1": 287, "symmetry": "Ag", "relative_intensity": null, "raman_active": true, "kinetic_energy": "S 86%", "motion": "stretches Sb–S"}, {"frequency_cm-1": 299, "symmetry": "Au (∥ b)", "relative_intensity": 44, "raman_active": false, "kinetic_energy": "S 83%, Sb 17%", "motion": "stretches Sb–S"}]}, "structure": {"cell": {"a": 7.962, "b": 7.979, "c": 6.721, "beta": 126.03}, "sites": [["Li", "4e", 0, 0.1262, 0.25], ["Sb", "4e", 0, 0.6441, 0.25], ["S", "8f", 0.2288, 0.1531, 0.7422]], "relaxed_in": "r²SCAN", "starting_structure": "a calculated one from the Materials Project"}, "ground_state": {"method": "r²SCAN", "program": "dft", "energy_above_hull_meV_per_atom": 15, "magnetic_order": "none"}, "notes_on_the_results": {"notes": ["The second strongest line, at 78 cm⁻¹, is 86% as strong as the strongest, so a small error could make them change places.", "The Born charges, as means over directions and each element's atoms, are 1.42 for Li, 3.82 for Sb and −2.62 for S. A line's dipole needn't follow from the mean Born charges, since their principal values run from 1.18 to 1.82 for Li, from 2.81 to 5.85 for Sb and from −4.00 to −1.09 for S.", "The remaining notes are on the crystal's structure and ground state.", "The crystal lies 15 meV per atom above another structure of this formula, one from our own calculations in space group Pnma.", "Without spin–orbit coupling, a narrow gap in r²SCAN of a compound of Sb, Te, Hg or Tl can be too wide as well as too narrow."]}, "run_times": {"this_property": ["r²SCAN DFPT Γ-point phonons, permittivity and Born charges with their ground state (8 atoms, 245 k-points, further k-points of its own for the field's response): 68 s on 16 vCPUs (AMD EPYC).", "r²SCAN DFPT Γ-point phonons with their ground state (8 atoms, 864 k-points): 85 s on 16 vCPUs (AMD EPYC).", "Together these used 41 vCPU-minutes."]}}